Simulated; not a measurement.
{"formula": "Pd8Ge", "space_group": "I4/mmm", "property": "plasma frequency and Fermi velocity", "method": {"name": "r²SCAN", "program": "The DFT code and BoltzTraP2 26.3.1", "known_error": "In our tests on 28 metals, its plasma frequencies missed the measured ones by 13% in the median and were mostly too high, most of all in the magnets Fe and FeSn, at 1.7 and 2.6 times the measured."}, "notes": ["BoltzTraP2 interpolated the bands from 357 irreducible k-points. The sums over the Fermi surface are at 300 K, without spin–orbit coupling. The plasma frequency is Drude's, unscreened. All electrons are taken to have one mean free path λ, which isn't calculated. Correlations that make electrons heavier are left out."], "structure": {"cell": {"a": 8.233, "c": 3.933}, "sites": [["Pd", "8h", 0.3361, 0.3361, 0], ["Pd", "8i", 0.3305, 0, 0], ["Ge", "2a", 0, 0, 0]], "relaxed_in": "r²SCAN", "starting_structure": "a calculated one from the Alexandria database"}, "values": {"plasma_frequency_eV": 4.99, "rms_fermi_velocity_1e5_m_per_s": 3.35, "resistivity_times_mean_free_path_1e-16_ohm_m2": 8.04, "lowest_plasma_frequency_eV": 4.77, "highest_plasma_frequency_eV": 5.39, "resistivity_times_mean_free_path_along_best_axis_1e-16_ohm_m2": 7.03, "resistivity_times_mean_free_path_along_worst_axis_1e-16_ohm_m2": 8.66}, "ground_state": {"method": "r²SCAN", "program": "dft", "energy_above_hull_meV_per_atom": 42, "magnetic_order": "none"}, "notes_on_the_results": {"notes": ["The plasma frequency is 4.77 eV in the ab plane and 5.39 along c, with a root mean square of 4.99. On their own k-mesh, these sums have 1.26 states per eV and atom at the Fermi level.", "The resistivity times λ is 8.66 × 10⁻¹⁶ Ω m² in the ab plane and 7.03 along c, with a harmonic mean of 8.04."]}, "run_times": {"this_property": ["r²SCAN single point with band energies, 2 runs (9 atoms, 320 k-points): 19 s (bands at 78 k-points) and 27 s (bands at 159 k-points) on 4 vCPUs (AMD EPYC).", "r²SCAN single point with band energies, 3 runs (9 atoms, 320 k-points): from 9 s to 13 s (both of those: bands at 320 k-points) on 16 vCPUs (AMD EPYC), summing to 35 s.", "BoltzTraP2, band interpolation and Boltzmann transport, 3 runs (9 atoms, 8 bands): from 12 s (159 irreducible k-points) to 15 s (357 irreducible k-points) on 4 vCPUs (Intel Xeon), summing to 40 s.", "Together these used 15 vCPU-minutes."]}}